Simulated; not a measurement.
{"formula": "Na2Mg2P3O9N", "space_group": "P2_13", "property": "phonon spectrum", "method": {"name": "harmonic phonons by finite displacements in r²SCAN", "program": "The DFT code for the forces and phonopy 4.13 for the interpolation, with our own scripts for the force constants and sums", "known_error": "In our tests of r²SCAN on insulators without moments, the highest optical frequency at Γ, without any longitudinal shift, was typically 1.3% from the measured one (91 crystals) and the entropy at 298 K 1.2% (62), with nine in ten within about 6 and 4%, but one soft polar mode was 30% too low."}, "notes": ["The force constants are from frozen waves at 4 distinct wavevectors, on a superlattice that is at least 18 Å across.", "The LO–TO splitting is from Born charges and ε∞ found by perturbation theory with r²SCAN.", "The optical frequencies at Γ are without the shift of the longitudinal modes.", "The sums over the modes are given whether or not the crystal survives to each temperature, and leave out anharmonicity and thermal expansion.", "An instability between the calculated wavevectors could be missed, as could a weak one to a uniform strain.", "The Debye temperature is that of a Debye spectrum with the same mean frequency, and can lie far from the usual one, which rests on the sound waves.", "The dispersion's lines are in the reciprocal axes of the conventional cell, and run from Γ up to the wave that doubles the primitive cell. A point with * is interpolated, which is least sure for the lowest branches, and can make a real mode imaginary. At ζ = 0 the longitudinal modes have their shift for that direction. Only the lowest and the highest modes are listed, and … stands for the rest.", "The remaining notes are on the crystal's structure and ground state.", "The gap in r²SCAN is typically 20 to 30% too narrow, by our tests."], "structure": {"cell": {"a": 9.238}, "sites": [["Na", "4a", 0.0377, 0.0377, 0.0377], ["Na", "4a", 0.7942, 0.7942, 0.7942], ["Mg", "4a", 0.3983, 0.3983, 0.3983], ["Mg", "4a", 0.5768, 0.5768, 0.5768], ["P", "12b", 0.0908, 0.261, 0.3415], ["O", "12b", 0.0041, 0.1333, 0.3993], ["O", "12b", 0.0132, 0.8711, 0.222], ["O", "12b", 0.0481, 0.806, 0.8263], ["N", "4a", 0.1994, 0.1994, 0.1994]], "relaxed_in": "r²SCAN", "starting_structure": "a measured one from the Crystallography Open Database"}, "values": {"has_imaginary_modes": false, "highest_frequency_cm-1": 1215, "optical_frequencies_at_gamma_cm-1": [70, 70, 97, 97, 97, 103, 111, 111, 111, 123, 123, 123, 125, 125, 125, 129, 129, 134, 134, 134, 134, 144, 150, 150, 150, 152, 152, 152, 157, 157, 157, 157, 157, 168, 175, 175, 175, 193, 194, 194, 198, 198, 198, 202, 202, 202, 208, 208, 208, 215, 215, 215, 228, 228, 247, 247, 247, 258, 258, 264, 264, 264, 279, 279, 279, 284, 284, 284, 290, 290, 290, 302, 302, 302, 302, 306, 306, 317, 330, 330, 330, 331, 331, 336, 336, 336, 350, 350, 350, 356, 365, 365, 365, 373, 373, 373, 373, 373, 378, 378, 378, 384, 384, 384, 396, 397, 397, 397, 399, 399, 409, 409, 409, 409, 426, 426, 426, 487, 487, 487, 511, 511, 511, 512, 521, 521, 522, 522, 522, 527, 527, 527, 528, 537, 537, 541, 541, 541, 555, 555, 555, 594, 594, 605, 605, 605, 616, 616, 616, 657, 658, 658, 658, 716, 716, 716, 717, 836, 836, 836, 839, 839, 846, 846, 846, 985, 985, 985, 989, 989, 994, 994, 994, 1056, 1056, 1056, 1058, 1096, 1096, 1100, 1100, 1100, 1117, 1117, 1117, 1124, 1124, 1124, 1125, 1125, 1132, 1145, 1145, 1145, 1158, 1158, 1158, 1169, 1207, 1207, 1207], "highest_longitudinal_frequency_at_gamma_cm-1": 1214, "frequencies_at_zone_boundary_cm-1": {"R": [55, 55, 55, 55, 77, 77, 77, 77, 110, 110, 110, 110, 122, 122, 122, 122, 125, 125, 125, 125, 126, 126, 126, 126, 149, 149, 149, 149, 151, 151, 151, 151, 172, 172, 172, 172, 187, 187, 187, 187, 188, 188, 188, 188, 197, 197, 197, 197, 212, 212, 212, 212, 228, 228, 228, 228, 230, 230, 230, 230, 259, 259, 259, 259, 269, 269, 269, 269, 290, 290, 290, 290, 304, 304, 304, 304, 305, 305, 305, 305, 326, 326, 326, 326, 336, 336, 336, 336, 342, 342, 342, 342, 368, 368, 368, 368, 376, 376, 376, 376, 376, 376, 376, 376, 394, 394, 394, 394, 395, 395, 395, 395, 405, 405, 405, 405, 414, 414, 414, 414, 498, 498, 498, 498, 518, 518, 518, 518, 518, 518, 518, 518, 529, 529, 529, 529, 545, 545, 545, 545, 548, 548, 548, 548, 586, 586, 586, 586, 628, 628, 628, 628, 659, 659, 659, 659, 718, 718, 718, 718, 832, 832, 832, 832, 853, 853, 853, 853, 986, 986, 986, 986, 994, 994, 994, 994, 1058, 1058, 1058, 1058, 1105, 1105, 1105, 1105, 1107, 1107, 1107, 1107, 1131, 1131, 1131, 1131, 1134, 1134, 1134, 1134, 1149, 1149, 1149, 1149, 1212, 1212, 1212, 1212], "M": [59, 59, 77, 77, 93, 93, 99, 99, 105, 105, 106, 106, 118, 118, 118, 118, 124, 124, 125, 125, 133, 133, 137, 137, 138, 138, 144, 144, 146, 146, 152, 152, 164, 164, 165, 165, 173, 173, 181, 181, 186, 186, 190, 190, 197, 197, 203, 203, 209, 209, 209, 209, 223, 223, 226, 226, 236, 236, 237, 237, 258, 258, 261, 261, 268, 268, 279, 279, 282, 282, 291, 291, 294, 294, 301, 301, 305, 305, 308, 308, 326, 326, 328, 328, 336, 336, 340, 340, 349, 349, 351, 351, 364, 364, 364, 364, 370, 370, 374, 374, 378, 378, 380, 380, 387, 387, 390, 390, 394, 394, 398, 398, 408, 408, 408, 408, 416, 416, 421, 421, 494, 494, 499, 499, 512, 512, 517, 517, 519, 519, 521, 521, 529, 529, 530, 530, 540, 540, 546, 546, 548, 548, 552, 552, 590, 590, 591, 591, 626, 626, 629, 629, 658, 658, 658, 658, 715, 715, 721, 721, 834, 834, 836, 836, 850, 850, 852, 852, 986, 986, 988, 988, 991, 991, 996, 996, 1057, 1057, 1059, 1059, 1101, 1101, 1102, 1102, 1110, 1110, 1114, 1114, 1124, 1124, 1128, 1128, 1134, 1134, 1137, 1137, 1149, 1149, 1163, 1163, 1203, 1203, 1215, 1215], "X": [65, 65, 72, 72, 88, 88, 92, 92, 107, 107, 113, 113, 117, 117, 120, 120, 126, 126, 129, 129, 129, 129, 136, 136, 139, 139, 148, 148, 152, 152, 157, 157, 157, 157, 163, 163, 168, 168, 180, 180, 183, 183, 186, 186, 198, 198, 202, 202, 207, 207, 215, 215, 218, 218, 219, 219, 234, 234, 251, 251, 258, 258, 264, 264, 269, 269, 279, 279, 283, 283, 287, 287, 293, 293, 299, 299, 308, 308, 311, 311, 323, 323, 327, 327, 336, 336, 339, 339, 347, 347, 354, 354, 362, 362, 368, 368, 370, 370, 372, 372, 375, 375, 383, 383, 385, 385, 388, 388, 394, 394, 399, 399, 406, 406, 408, 408, 416, 416, 430, 430, 490, 490, 502, 502, 510, 510, 516, 516, 522, 522, 524, 524, 525, 525, 529, 529, 539, 539, 542, 542, 551, 551, 552, 552, 594, 594, 597, 597, 617, 617, 632, 632, 658, 658, 658, 658, 715, 715, 720, 720, 836, 836, 840, 840, 844, 844, 853, 853, 987, 987, 987, 987, 990, 990, 997, 997, 1056, 1056, 1058, 1058, 1096, 1096, 1103, 1103, 1111, 1111, 1113, 1113, 1124, 1124, 1132, 1132, 1134, 1134, 1138, 1138, 1149, 1149, 1166, 1166, 1203, 1203, 1213, 1213]}, "dispersion_cm-1": {"(ζ, 0, 0)": {"ζ = 0": [0, 0, 0, 70, 70, 97, 97, 97, 103, 111, 111, 111, 123, 123, 125, 125, 125, 127, 129, 129, 134, 134, 134, 144, 146, "…", 1158, 1158, 1169, 1202, 1207, 1207, 1214], "ζ = 1/4*": [38, 40, 51, 71, 82, 91, 92, 102, 102, 109, 113, 114, 117, 119, 121, "…", 1169, 1202, 1204, 1210, 1214], "ζ = 1/2": [65, 65, 72, 72, 88, 88, 92, 92, 107, 107, 113, 113, 117, 117, 120, 120, 126, 126, 129, 129, 129, 129, 136, 136, 139, 139, 148, 148, 152, 152, "…", 1138, 1138, 1149, 1149, 1166, 1166, 1203, 1203, 1213, 1213]}, "(ζ, ζ, 0)": {"ζ = 0": [0, 0, 0, 70, 70, 97, 97, 97, 103, 111, 111, 111, 123, 123, 125, 125, 125, 127, 129, 129, 134, 134, 134, 144, 146, "…", 1158, 1158, 1169, 1202, 1207, 1207, 1214], "ζ = 1/4*": [35, 55, 73, 79, 80, 90, 93, 97, 102, 108, 111, 114, 115, 119, 120, "…", 1168, 1202, 1204, 1212, 1214], "ζ = 1/2": [59, 59, 77, 77, 93, 93, 99, 99, 105, 105, 106, 106, 118, 118, 118, 118, 124, 124, 125, 125, 133, 133, 137, 137, 138, 138, 144, 144, 146, 146, "…", 1137, 1137, 1149, 1149, 1163, 1163, 1203, 1203, 1215, 1215]}, "(ζ, ζ, ζ)": {"ζ = 0": [0, 0, 0, 70, 70, 97, 97, 97, 103, 111, 111, 111, 123, 123, 125, 125, 125, 127, 129, 129, 134, 134, 134, 144, 146, "…", 1158, 1158, 1169, 1202, 1207, 1207, 1214], "ζ = 1/4*": [46, 46, 72, 79, 88, 88, 95, 99, 100, 106, 107, 114, 116, 119, 121, "…", 1165, 1204, 1205, 1213, 1214], "ζ = 1/2": [55, 55, 55, 55, 77, 77, 77, 77, 110, 110, 110, 110, 122, 122, 122, 122, 125, 125, 125, 125, 126, 126, 126, 126, 149, 149, 149, 149, 151, 151, 151, 151, 172, 172, 172, 172, 187, 187, 187, 187, 188, 188, 188, 188, 197, 197, 197, 197, 212, 212, 212, 212, 228, 228, 228, 228, 230, 230, 230, 230, "…", 1107, 1107, 1107, 1107, 1131, 1131, 1131, 1131, 1134, 1134, 1134, 1134, 1149, 1149, 1149, 1149, 1212, 1212, 1212, 1212]}}, "density_of_states": {"bin_width_cm-1": 100, "percent_of_modes": [4, 19, 14, 18, 6, 12, 4, 2, 4, 4, 3, 9, 2]}, "mean_frequency_cm-1": 486, "mean_frequency_by_element_cm-1": {"Na": 162, "Mg": 335, "P": 635, "O": 520, "N": 688}, "debye_temperature_of_the_mean_frequency_K": 933, "widest_gap_cm-1": 127, "branch_groups": [{"branches": 120, "range_cm-1": [0, 431], "kinetic_energy_percent": {"O": 49, "Na": 20, "Mg": 18, "P": 11}}, {"branches": 16, "range_cm-1": [486, 531], "kinetic_energy_percent": {"O": 72, "P": 17}}, {"branches": 8, "range_cm-1": [537, 562], "kinetic_energy_percent": {"O": 71, "P": 22}}, {"branches": 8, "range_cm-1": [586, 642], "kinetic_energy_percent": {"O": 52, "P": 36}}, {"branches": 4, "range_cm-1": [657, 659], "kinetic_energy_percent": {"N": 47, "O": 38, "P": 14}}, {"branches": 4, "range_cm-1": [714, 721], "kinetic_energy_percent": {"P": 45, "O": 40, "N": 14}}, {"branches": 8, "range_cm-1": [832, 858], "kinetic_energy_percent": {"N": 79, "P": 13}}, {"branches": 8, "range_cm-1": [985, 999], "kinetic_energy_percent": {"O": 92}}, {"branches": 4, "range_cm-1": [1056, 1059], "kinetic_energy_percent": {"O": 80, "P": 20}}, {"branches": 20, "range_cm-1": [1095, 1169], "kinetic_energy_percent": {"O": 57, "P": 43}}, {"branches": 4, "range_cm-1": [1202, 1215], "kinetic_energy_percent": {"O": 56, "P": 43}}], "zero_point_energy_meV_per_atom": 90.5, "vibrational_free_energy_meV_per_atom": {"50 K": 90, "100 K": 89, "200 K": 82, "298 K": 69, "600 K": -4, "1000 K": -152}, "vibrational_entropy_J_per_K_mol_atoms": {"50 K": 0.9, "100 K": 3.7, "200 K": 10.2, "298 K": 16.0, "600 K": 29.5, "1000 K": 41.1}, "isochoric_heat_capacity_J_per_K_mol_atoms": {"50 K": 2.2, "100 K": 6.4, "200 K": 12.7, "298 K": 16.4, "600 K": 21.6, "1000 K": 23.6}, "isochoric_specific_heat_at_298_K_J_per_g_K": 0.808, "mean_on_site_force_constant_N_per_m": {"Na": 42, "Mg": 181, "P": 1002, "O": 363, "N": 433}, "rms_displacement_along_one_axis_at_298_K_Å": {"Na": 0.137, "Mg": 0.082, "P": 0.07, "O": 0.095, "N": 0.074}, "rms_displacement_along_one_axis_at_0_K_Å": {"Na": 0.072, "Mg": 0.05, "P": 0.04, "O": 0.058, "N": 0.049}}, "ground_state": {"method": "r²SCAN", "program": "dft", "energy_above_hull_meV_per_atom": 0, "magnetic_order": "none"}, "notes_on_the_results": {"notes": ["The zone's boundary is listed only where a wave doubles the cell. The softest mode there has 49% of its kinetic energy on O, 19% on Na, 17% on P and 13% on Mg. Na moves furthest."]}, "run_times": {"this_property": ["r²SCAN single point (68 atoms, 16 k-points): 52 s on 4 vCPUs (Intel Xeon).", "r²SCAN single point, 153 runs: from 12 s (68 atoms, 16 k-points) to 3.4 min (136 atoms, 8 k-points) on 16 vCPUs, summing to 2.4 h.", "r²SCAN DFPT permittivity and Born charges with their ground state (68 atoms, 3×3×3 k-mesh, further k-points of its own for the field's response): 74 s on 16 vCPUs (Intel Xeon).", "phonopy, phonon spectrum and thermal properties from given force constants (68 atoms): 9 s on 4 vCPUs (AMD EPYC).", "phonopy, phonon density of states from given force constants (68 atoms): 3 s on 4 vCPUs (AMD EPYC).", "phonopy, phonon dispersion from given force constants (68 atoms): 3 s on 4 vCPUs (AMD EPYC).", "Together these used 39 vCPU-hours."]}}